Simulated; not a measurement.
{"formula": "SrZnAs2O7", "space_group": "P2_1/c", "property": "band gap", "method": {"name": "HSE06, without phonons or spin–orbit coupling, but for the values that name the coupling", "program": "dft"}, "structure": {"cell": {"a": 5.528, "b": 8.341, "c": 14.142, "beta": 111.89}, "sites": [["Sr", "4e", 0.0098, 0.17, 0.2185], ["Zn", "4e", 0.2719, 0.6437, 0.6099], ["As", "4e", 0.3417, 0.1941, 0.0142], ["As", "4e", 0.4166, 0.0233, 0.6616], ["O", "4e", 0.0979, 0.1725, 0.9009], ["O", "4e", 0.1737, 0.0463, 0.7023], ["O", "4e", 0.279, 0.0984, 0.1076], ["O", "4e", 0.3086, 0.6178, 0.7661], ["O", "4e", 0.3172, 0.1005, 0.5376], ["O", "4e", 0.3516, 0.6551, 0.4757], ["O", "4e", 0.4984, 0.1669, 0.3472]], "relaxed_in": "r²SCAN", "starting_structure": "a calculated one from the Materials Cloud three-dimensional crystals database, as copied in the data set Massive Atomic Diversity"}, "values": {"band_gap_eV": 5.11, "gap_type": "direct", "valence_top_at": "Γ", "conduction_bottom_at": "Γ", "least_direct_gap_eV": 5.11, "band_gap_with_spin_orbit_eV": 5.11}, "ground_state": {"method": "r²SCAN", "program": "dft", "energy_above_hull_meV_per_atom": 0, "band_gap_eV": 3.79, "magnetic_order": "none"}, "notes_on_the_results": {"notes": ["Spin–orbit coupling doesn't change the gap in r²SCAN on this structure, and so is taken not to change HSE06's."], "on_the_method": {"known_error": "In our tests on crystals other than halides to which it gave 4 to 6 eV, HSE06 missed 14 measured band gaps by 0.4 eV on average, nearly always too narrow, and 28 edges of absorption by as much, either way."}}, "run_times": {"this_property": ["HSE06 single point with band energies (44 atoms, 18 k-points, bands at 6 k-points): 59 s on 32 vCPUs (AMD EPYC).", "r²SCAN+SOC single point with band energies (44 atoms, 16 k-points, with a search for the band edges over many further k-points): 55 s on 16 vCPUs (AMD EPYC).", "Together these used 46 vCPU-minutes.", "Of these, the runs added for a study of the band edges with spin–orbit coupling (methods run: r²SCAN+SOC) used 15 vCPU-minutes.", "A calculation may also rest on runs that weren't added for it."]}}